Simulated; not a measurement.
{"formula": "MoRh", "space_group": "Pmma", "property": "vacancy", "of": {"defect": "Mo vacancy", "charge": 0}, "method": {"name": "r²SCAN supercell, relaxed in a fixed cell", "program": "dft", "known_error": "In 25 pure metals the vacancy's energy was 0.3 eV from the measured one on average and up to 1.1 eV off; no alloy or metallic compound was checked, and of magnetic compounds only two oxides, whose O vacancies were 0.3 and 0.9 eV too high."}, "notes": ["It is in a supercell of 48 atoms that repeats every 9.5 Å.", "In the compound the chemical potential of Mo is at most its element's, and wherever it is lower, the vacancy costs less by as much."], "values": {"formation_energy_with_its_atom_put_in_its_element_eV": 2.62, "the_same_with_no_atom_moved_eV": 2.88, "element_as": "bcc Mo (space group Im-3m)", "change_of_net_moment_muB": 0.0}, "structure": {"cell": {"a": 4.406, "b": 2.734, "c": 4.807}, "sites": [["Mo", "2e", 0.25, 0, 0.1709], ["Rh", "2f", 0.25, 0.5, 0.6738]], "relaxed_in": "r²SCAN", "starting_structure": "a calculated one from the Materials Project"}, "ground_state": {"method": "r²SCAN", "program": "dft", "energy_above_hull_meV_per_atom": 0, "magnetic_order": "none"}, "notes_on_the_results": {"notes": ["Relaxing moves the nearest atoms: 8 Rh by 0.02 Å inwards on average; 4 Mo by 0.04 Å inwards on average.", "A learned potential (PET-OMat) gave DFT its first guess, and found no other low minimum by pushing the atoms around this vacancy."]}, "run_times": {"this_property": ["The learned potential PET-OMat, relaxations of a supercell with a vacancy (47 atoms, 1 defect position): 18 s on 16 vCPUs (Intel Xeon).", "r²SCAN relaxation in a fixed cell, 2 runs (3×3×3 k-mesh, 4 steps): 87 s (48 atoms) and 1.8 min (47 atoms) on 16 vCPUs (AMD EPYC).", "r²SCAN single point, 4 runs (47 atoms): from 54 s (3×3×3 k-mesh) to 6.5 min (6×6×6 k-mesh) on 16 vCPUs, summing to 11 min.", "r²SCAN single point, 2 runs (4 atoms): 6 s (324 k-points) and 24 s (2,592 k-points) on 4 vCPUs (AMD EPYC).", "Together these used 4.0 vCPU-hours.", "Its runs, timed or not, include those on the perfect crystal, but not any shared ones behind its element's energy."]}}